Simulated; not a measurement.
{"formula": "BiHfNbO6", "space_group": "P4_2nm", "property": "effective masses", "method": {"name": "r²SCAN without spin–orbit coupling or phonons, as the bare bands' conductivity masses, averaged over each edge's carriers at 300 K", "program": "The DFT code and BoltzTraP2 26.3.1", "known_error": "Without spin–orbit coupling, masses in compounds of Tl, Pb, Bi, Po or At can be far off, and in our tests on two lead chalcogenides were about four times the measured ones or more."}, "notes": ["A carrier's mass is the harmonic mean over directions.", "The distance to the next band is the least at one k-point, among the states within 0.1 eV of the edge.", "Spin–orbit coupling on its heavy atoms can change the masses markedly.", "Coordinates of k are in the reciprocal axes of the conventional cell.", "The remaining notes are on the crystal's structure and ground state.", "With spin–orbit coupling a gap in r²SCAN is usually too narrow, so it needn't be nearer the real one than the gap without."], "caution": "Some of these results are doubtful; see the notes after them.", "structure": {"cell": {"a": 4.957, "c": 9.88}, "sites": [["Bi", "2a", 0, 0, 0], ["Hf", "2a", 0, 0, 0.3297], ["Nb", "2a", 0, 0, 0.6647], ["O", "4c", 0.1744, 0.1744, 0.5005], ["O", "4c", 0.2033, 0.2033, 0.8012], ["O", "4c", 0.2127, 0.2127, 0.1791]], "relaxed_in": "r²SCAN", "starting_structure": "a calculated one from the Alexandria database"}, "values": {"electron_mass_mₑ": 2.2, "electron_masses_by_direction_mₑ": {"in the ab plane": 3.1, "along c": 1.4}, "electron_density_of_states_mass_mₑ": 5.7, "effective_density_of_conduction_states_at_300_K_per_cm3": 3.4e+20, "conduction_bottom_at": "Γ", "distance_to_the_next_conduction_band_eV": 0.0, "hole_mass_mₑ": 1.2, "hole_masses_by_direction_mₑ": {"in the ab plane": 1.0, "along c": 1.7}, "hole_density_of_states_mass_mₑ": 3.2, "effective_density_of_valence_states_at_300_K_per_cm3": 1.4e+20, "valence_top_at": "near k = (0.36, 0, 0)", "distance_to_the_next_valence_band_eV": 0.13}, "ground_state": {"method": "r²SCAN", "program": "dft", "energy_above_hull_meV_per_atom": 93, "magnetic_order": "none"}, "notes_on_the_results": {"notes": ["HSE06 puts the conduction bottom near k = (0.36, 0, 0), so the electrons' masses may differ from these.", "With spin–orbit coupling the conduction bottom is at a point near k = (0.5, 0.08, 0.5), so the electrons' masses may differ from these.", "The remaining notes are on the crystal's structure and ground state.", "Without spin–orbit coupling, a wide gap in r²SCAN of an oxide of Bi is typically within about 10% of the measured edge of absorption."]}, "run_times": {"this_property": ["r²SCAN single point with band energies, 2 runs (18 atoms, 75 k-points): 13 s (bands at 1 k-point) and 23 s (bands at 32 k-points) on 4 vCPUs (AMD EPYC).", "r²SCAN single point with band energies, 5 runs (18 atoms, 75 k-points): from 15 s (bands at 84 k-points) to 56 s (bands at 320 k-points) on 16 vCPUs (AMD EPYC), summing to 2.7 min.", "BoltzTraP2, band interpolation and Boltzmann transport (18 atoms, 6 bands, 489 irreducible k-points): 12 s on 4 vCPUs (AMD EPYC).", "Together these used 47 vCPU-minutes."]}}